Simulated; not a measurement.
{"formula": "HfAgIn", "space_group": "Pmmn", "property": "electric field gradients and quadrupole couplings", "method": {"name": "r²SCAN", "program": "dft", "known_error": "In our tests on 74 crystals, 83 quadrupole couplings of various elements lay typically 10% from the measured ones, and within 25% four times in five, though small ones can be far off."}, "notes": ["The gradients are for atoms at rest. Vzz is the tensor's principal value of largest size. A coupling is the size of eQVzz/h, for the isotope's tabulated quadrupole moment Q (Stone, IAEA, INDC(NDS)-0833, 2021).", "Spin–orbit coupling is left out, which can move the gradients at and beside Hf and In. In our tests it moved some heavy elements' by next to nothing, and Bi's in Bi₂Se₃ by over half."], "caution": "Some of these results are doubtful; see the notes after them.", "values": {"sites": {"Hf": {"Vzz_1e21_V_per_m2": -19.4, "asymmetry": 0.25, "isotope": "177Hf", "quadrupole_coupling_size_MHz": 1577, "highest_NQR_line_MHz": 336}, "Ag": {"Vzz_1e21_V_per_m2": 2.24, "asymmetry": 0.18}, "In": {"Vzz_1e21_V_per_m2": 13.2, "asymmetry": 0.59, "Vzz_axis": "along a", "isotope": "115In", "quadrupole_coupling_size_MHz": 246, "highest_NQR_line_MHz": 39.9}}}, "structure": {"origin_choice": 2, "cell": {"a": 3.229, "b": 4.541, "c": 8.36}, "sites": [["Hf", "2a", 0.25, 0.25, 0.1017], ["Ag", "2b", 0.25, 0.75, 0.5536], ["In", "2a", 0.25, 0.25, 0.7454]], "relaxed_in": "r²SCAN", "starting_structure": "a calculated one from the Alexandria database"}, "ground_state": {"method": "r²SCAN", "program": "dft", "energy_above_hull_meV_per_atom": 42, "magnetic_order": "none"}, "notes_on_the_results": {"notes": ["By Löwdin's projections, In's p orbital along the axis of Vzz holds 0.73 electrons, and the two across it 0.96 each on average. These counts move charge from anions to cations, so they compare only between sites with like neighbours, and to about 0.03 electron. In our tests such counts followed large changes of a gradient, but not always those of about 10%.", "At Hf and Ag, a coarser mesh of k-points may change the gradient by up to a quarter, or by 0.04 × 10²¹ V/m² where it is small."]}, "run_times": {"this_property": ["r²SCAN single point with electric field gradients (6 atoms, 3,094 k-points): 26 s on 16 vCPUs (Intel Xeon).", "r²SCAN single point with electric field gradients (6 atoms, 1,584 k-points): 90 s on 4 vCPUs (Intel Xeon).", "r²SCAN single point (6 atoms, 720 k-points): 46 s on 4 vCPUs (Intel Xeon).", "Together these used 16 vCPU-minutes."]}}